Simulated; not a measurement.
{"formula": "Ca2AgSbSe4", "space_group": "P2/m", "property": "effective masses", "method": {"name": "r²SCAN+rVV10 without spin–orbit coupling or phonons, as the bare bands' conductivity masses, averaged over each edge's carriers at 300 K", "program": "The DFT code and BoltzTraP2 26.3.1", "known_error": "In our tests against HSE06 with spin–orbit coupling, r²SCAN's mean masses were 8% off for the electrons of 12 semiconductors and 13% off for the holes of nine, which were mostly too light."}, "notes": ["A carrier's mass is the harmonic mean over directions.", "The distance to the next band is the least at one k-point, among the states within 0.1 eV of the edge.", "Spin–orbit coupling on its heavy atoms can change the masses markedly.", "Coordinates of k are in the reciprocal axes of the conventional cell.", "The remaining notes are on the crystal's structure and ground state.", "r²SCAN+rVV10 puts Cu's and Ag's filled d levels too high, so such a compound's gap is typically 0.6 to 1.1 eV too narrow, and can close."], "values": {"electron_mass_mₑ": 0.29, "electron_masses_by_direction_mₑ": {"along b": 0.15, "at 11° from [101]": 0.43, "at 10° from [10−1]": 0.69}, "electron_density_of_states_mass_mₑ": 0.44, "effective_density_of_conduction_states_at_300_K_per_cm3": 7.3e+18, "conduction_bottom_at": "zone-boundary point k = (0, 0, 0.5)", "distance_to_the_next_conduction_band_eV": 0.63, "hole_mass_mₑ": 0.62, "hole_masses_by_direction_mₑ": {"along b": 0.32, "at 5° from [101]": 0.68, "at 6° from [10−1]": 6.0}, "hole_density_of_states_mass_mₑ": 1.3, "effective_density_of_valence_states_at_300_K_per_cm3": 3.7e+19, "valence_top_at": "zone-boundary point k = (0.5, 0, 0)", "distance_to_the_next_valence_band_eV": 0.0}, "structure": {"cell": {"a": 7.085, "b": 4.145, "c": 7.193, "beta": 109.51}, "sites": [["Ag", "1a", 0, 0, 0], ["Ca", "1e", 0.5, 0.5, 0], ["Ca", "1g", 0.5, 0, 0.5], ["Sb", "1f", 0, 0.5, 0.5], ["Se", "2m", 0.2442, 0, 0.745], ["Se", "2n", 0.2431, 0.5, 0.2514]], "relaxed_in": "r²SCAN+rVV10", "starting_structure": "a calculated one from the Alexandria database"}, "ground_state": {"method": "r²SCAN+rVV10", "program": "dft", "energy_above_hull_meV_per_atom": 102, "magnetic_order": "none"}, "run_times": {"this_property": ["r²SCAN+rVV10 single point with band energies, 2 runs (8 atoms, 54 k-points): 11 s (bands at 24 k-points) and 17 s (bands at 78 k-points) on 4 vCPUs (AMD EPYC).", "r²SCAN+rVV10 single point with band energies, 4 runs (8 atoms, 54 k-points): from 9 s (bands at 255 k-points) to 13 s (bands at 320 k-points) on 16 vCPUs (AMD EPYC), summing to 44 s.", "BoltzTraP2, band interpolation and Boltzmann transport (8 atoms, 3 bands, 593 irreducible k-points): 33 s on 4 vCPUs (AMD EPYC).", "Together these used 16 vCPU-minutes."]}}